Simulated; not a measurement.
{"formula": "LaAlSi", "space_group": "I-4m2", "property": "plasma frequency and Fermi velocity", "method": {"name": "r²SCAN", "program": "The DFT code and BoltzTraP2 26.3.1", "known_error": "In our tests on 28 metals, its plasma frequencies missed the measured ones by 13% in the median and were mostly too high, most of all in the magnets Fe and FeSn, at 1.7 and 2.6 times the measured."}, "notes": ["BoltzTraP2 interpolated the bands from 2360 irreducible k-points. The sums over the Fermi surface are at 300 K, without spin–orbit coupling. The plasma frequency is Drude's, unscreened. All electrons are taken to have one mean free path λ, which isn't calculated. Correlations that make electrons heavier are left out."], "caution": "The crystal's structure or ground state is in some doubt; see the notes after the results.", "values": {"plasma_frequency_eV": 1.77, "rms_fermi_velocity_1e5_m_per_s": 4.1, "resistivity_times_mean_free_path_1e-16_ohm_m2": 70.3, "lowest_plasma_frequency_eV": 1.72, "highest_plasma_frequency_eV": 1.79, "resistivity_times_mean_free_path_along_best_axis_1e-16_ohm_m2": 66.8, "resistivity_times_mean_free_path_along_worst_axis_1e-16_ohm_m2": 78.5}, "measured": ["Measured on LaAlSi (I41md): plasma energy 1.49 eV (single crystal, 295 K, infrared reflectivity)."], "structure": {"cell": {"a": 4.335, "c": 14.707}, "sites": [["La", "2a", 0, 0, 0], ["La", "2c", 0, 0.5, 0.25], ["Al", "4e", 0, 0, 0.4142], ["Si", "4f", 0, 0.5, 0.6696]], "relaxed_in": "r²SCAN", "starting_structure": "a calculated one from the Alexandria database"}, "ground_state": {"method": "r²SCAN", "program": "dft", "energy_above_hull_meV_per_atom": 34, "magnetic_order": "none"}, "notes_on_the_results": {"notes": ["The plasma frequency is 1.79 eV in the ab plane and 1.72 along c, with a root mean square of 1.77. On their own k-mesh, these sums have 0.16 states per eV and atom at the Fermi level.", "The resistivity times λ is 66.8 × 10⁻¹⁶ Ω m² in the ab plane and 78.5 along c, with a harmonic mean of 70.3.", "The remaining notes are on the crystal's structure and ground state.", "The crystal lies 34 meV per atom above another structure of this formula, one from the Materials Project in space group I4_1md."]}, "run_times": {"this_property": ["r²SCAN single point with band energies, 2 runs (6 atoms, 400 k-points): 21 s (bands at 60 k-points) and 32 s (bands at 161 k-points) on 4 vCPUs (Intel Xeon).", "r²SCAN single point with band energies, 7 runs (6 atoms, 400 k-points): from 9 s (bands at 320 k-points) to 48 s (bands at 2,360 k-points) on 16 vCPUs (Intel Xeon), summing to 2.2 min.", "BoltzTraP2, band interpolation and Boltzmann transport, 5 runs (6 atoms): from 3 s (3 bands, 60 irreducible k-points) to 47 s (4 bands, 2,360 irreducible k-points) on 4 vCPUs (AMD EPYC), summing to 64 s.", "Together these used 44 vCPU-minutes."]}}